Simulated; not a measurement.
{"formula": "Zr4TiAg", "space_group": "P4/mmm", "property": "Bader charges", "method": {"name": "r²SCAN, with Bader's analysis of the density", "program": "our DFT code", "known_error": "In our tests on over 100 crystals, our DFT code's and VASP's mean charges of an element differed by 0.01 e in the median, and by about 0.3 e at most, in perchlorates, where our DFT code's match a calculation with all the electrons."}, "notes": ["Sites are numbered by element in the order of the structure's list, and are given only where an element's atoms differ by 0.05 e or more.", "A Bader charge is not an oxidation state: in a salt it's usually smaller, and in an alloy it also counts how the atoms share the space.", "Our own script averages the atoms' charges, and gives any maximum of the density on a bond between two like atoms of a non-metal or metalloid to those atoms.", "Electrons between the atoms, as in an electride, count as an atom's unless the density has a maximum there.", "The remaining notes are on the crystal's structure and ground state.", "r²SCAN can give a metal moments that are too large, or that the real one lacks, and can choose the wrong order."], "structure": {"cell": {"a": 3.315, "c": 11.678}, "sites": [["Zr", "2g", 0, 0, 0.337], ["Zr", "2h", 0.5, 0.5, 0.1585], ["Ti", "1a", 0, 0, 0], ["Ag", "1d", 0.5, 0.5, 0.5]], "relaxed_in": "r²SCAN", "starting_structure": "a calculated one from the Alexandria database"}, "values": {"mean_charges_e": {"Zr": 0.31, "Ti": -0.03, "Ag": -1.2}, "charges_of_unlike_sites_e": {"Zr1": 0.42, "Zr2": 0.19}, "mean_basin_volumes_Å3": {"Zr": 21.4, "Ti": 18.4, "Ag": 24.4}}, "ground_state": {"method": "r²SCAN", "program": "our DFT code", "energy_above_hull_meV_per_atom": 50, "magnetic_order": "antiferromagnetic"}, "run_times": {"this_property": ["Our DFT code, r²SCAN single point with Bader charges (12 atoms, 384 k-points, spin-polarised): 24 s on 16 vCPUs (AMD EPYC)."]}}